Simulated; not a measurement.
{"formula": "K3TbSi3O8(OH)2", "space_group": "Pnma", "property": "electric field gradients and quadrupole couplings", "method": {"name": "r²SCAN", "program": "our DFT code", "known_error": "In our tests on 74 crystals, 83 quadrupole couplings of various elements lay typically 10% from the measured ones, and within 25% four times in five, though small ones can be far off."}, "notes": ["The gradients are for atoms at rest. Vzz is the tensor's principal value of largest size. A coupling is the size of eQVzz/h, for the isotope's tabulated quadrupole moment Q (Stone, IAEA, INDC(NDS)-0833, 2021). A site's number counts its element's sites in the structure's order.", "Our tests had no ²H. Where water or a CH₃, NH₃ or NH₄ group turns, a measured coupling is an average, and can be far smaller.", "Any hyperfine field from the 4f moments of Tb is left out.", "The remaining notes are on the crystal's structure and ground state.", "Tb is calculated as trivalent, with its 4f electrons held in the core, so their moment and levels are left out. Its PAW file is pslibrary's, regenerated with an added f projector that was set by agreement with VASP.", "Tb's filled 4f level can really lie above the anions' bands, and narrow the gap greatly.", "The gap in r²SCAN is usually too narrow, unless a real 4f level lies inside it."], "caution": "Some of these results are doubtful; see the notes after them.", "values": {"sites": {"K1": {"Vzz_1e21_V_per_m2": 2.73, "asymmetry": 0.97, "isotope": "39K", "quadrupole_coupling_size_MHz": 3.97, "highest_NQR_line_MHz": 2.28}, "K2": {"Vzz_1e21_V_per_m2": -1.77, "asymmetry": 0.8, "Vzz_axis": "towards a neighbouring O", "isotope": "39K", "quadrupole_coupling_size_MHz": 2.58, "highest_NQR_line_MHz": 1.42}, "Tb": {"Vzz_1e21_V_per_m2": null}, "H": {"Vzz_1e21_V_per_m2": 2.65, "asymmetry": 0.07, "isotope": "2H", "quadrupole_coupling_size_MHz": 0.183, "highest_NQR_line_MHz": 0.141}, "Si1": {"Vzz_1e21_V_per_m2": -3.59, "asymmetry": 0.85}, "Si2": {"Vzz_1e21_V_per_m2": -2.68, "asymmetry": 0.83}, "O1": {"Vzz_1e21_V_per_m2": 3.79, "asymmetry": 0.05, "isotope": "17O", "quadrupole_coupling_size_MHz": 2.35, "highest_NQR_line_MHz": 0.703}, "O2": {"Vzz_1e21_V_per_m2": 4.13, "asymmetry": 0.14, "isotope": "17O", "quadrupole_coupling_size_MHz": 2.56, "highest_NQR_line_MHz": 0.764}, "O3": {"Vzz_1e21_V_per_m2": 4.15, "asymmetry": 0.44, "isotope": "17O", "quadrupole_coupling_size_MHz": 2.57, "highest_NQR_line_MHz": 0.744}, "O4": {"Vzz_1e21_V_per_m2": 4.07, "asymmetry": 0.17, "isotope": "17O", "quadrupole_coupling_size_MHz": 2.52, "highest_NQR_line_MHz": 0.751}, "O5": {"Vzz_1e21_V_per_m2": 9.43, "asymmetry": 0.68, "isotope": "17O", "quadrupole_coupling_size_MHz": 5.83, "highest_NQR_line_MHz": 1.63}, "O6": {"Vzz_1e21_V_per_m2": 7.28, "asymmetry": 0.45, "isotope": "17O", "quadrupole_coupling_size_MHz": 4.5, "highest_NQR_line_MHz": 1.3}}}, "structure": {"cell": {"a": 13.219, "b": 13.505, "c": 5.892}, "sites": [["K", "4c", 0.1267, 0.25, 0.0773], ["K", "8d", 0.1373, 0.017, 0.4162], ["Tb", "4c", 0.4587, 0.25, 0.9174], ["H", "8d", 0.0722, 0.0621, 0.8892], ["Si", "4c", 0.2478, 0.25, 0.5824], ["Si", "8d", 0.0986, 0.6021, 0.9155], ["O", "4c", 0.1273, 0.25, 0.5678], ["O", "4c", 0.294, 0.25, 0.8326], ["O", "8d", 0.0313, 0.6291, 0.136], ["O", "8d", 0.043, 0.6279, 0.6809], ["O", "8d", 0.1313, 0.0174, 0.9174], ["O", "8d", 0.2115, 0.6532, 0.9344]], "relaxed_in": "r²SCAN", "starting_structure": "a measured one from the Crystallography Open Database"}, "ground_state": {"method": "r²SCAN", "program": "our DFT code", "energy_above_hull_meV_per_atom": 0, "magnetic_order_without_4f_moments": "none"}, "notes_on_the_results": {"notes": ["In 10²¹ V/m², Vzz comes out as −11.8 (asymmetry 0.32) at Tb. That isn't given as a value, since the 4f electrons are frozen as a round shell, which leaves out their own gradient.", "Where the asymmetry is near 1, Vzz's sign and axis say little."]}, "run_times": {"this_property": ["Our DFT code, r²SCAN single point with electric field gradients (76 atoms, 40 k-points): 38 s on 16 vCPUs (AMD EPYC)."]}}